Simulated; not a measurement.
{"formula": "Mg2TeS", "space_group": "R3m", "property": "infrared spectrum", "method": {"name": "r²SCAN+rVV10, from the harmonic vibrations at Γ and the Born charges, with the response to a field in r²SCAN", "program": "dft", "known_error": "In our tests of r²SCAN on 200 measured infrared and Raman lines of 41 crystals, half of the frequencies were within 1.6% and nine in ten within 7%, soft ones worst, but no intensity was compared with a measurement."}, "notes": ["By symmetry, the optical modes are 3A1 + 3E, seen in both Raman and infrared spectra.", "Only a few kinds of bond are examined in naming a mode's motion, so it may also stretch others.", "The lines are at their harmonic, transverse frequencies. Stability away from Γ wasn't calculated. Intensities are areas, averaged over directions and for a mole of the formula as it's written. A relative one has the largest as 100. Brackets give the direction of the field that is absorbed. Only the main shares of the kinetic energy are given.", "The values leave out spin–orbit coupling.", "The remaining notes are on the crystal's structure and ground state.", "The gap in r²SCAN+rVV10 is typically 20 to 30% too narrow, by our tests.", "With spin–orbit coupling a gap in r²SCAN+rVV10 is usually too narrow, so it needn't be nearer the real one than the gap without."], "caution": "The crystal's structure or ground state is in some doubt; see the notes after the results.", "structure": {"cell": {"a": 4.26, "c": 21.056}, "sites": [["Mg", "3a", 0, 0, 0], ["Mg", "3a", 0, 0, 0.4805], ["Te", "3a", 0, 0, 0.6124], ["S", "3a", 0, 0, 0.1159]], "relaxed_in": "r²SCAN+rVV10", "starting_structure": "a calculated one from the Materials Project"}, "values": {"infrared_active_lines": 6, "strongest_line_cm-1": 277, "its_intensity_km_per_mol": 796, "total_intensity_km_per_mol": 1342, "highest_polar_longitudinal_frequency_cm-1": 394, "lines": [{"frequency_cm-1": 63, "symmetry": "E (⊥ c)", "relative_intensity": 0, "raman_active": true, "kinetic_energy": "S 39%, Mg 37%, Te 24%"}, {"frequency_cm-1": 194, "symmetry": "A1 (∥ c)", "relative_intensity": 1, "raman_active": true, "kinetic_energy": "S 40%, Te 37%, Mg 23%"}, {"frequency_cm-1": 266, "symmetry": "A1 (∥ c)", "relative_intensity": 32, "raman_active": true, "kinetic_energy": "Mg 83%, S 15%"}, {"frequency_cm-1": 267, "symmetry": "E (⊥ c)", "relative_intensity": 8, "raman_active": true, "kinetic_energy": "Mg 82%"}, {"frequency_cm-1": 277, "symmetry": "E (⊥ c)", "relative_intensity": 100, "raman_active": true, "kinetic_energy": "Mg 57%, S 41%", "motion": "stretches Mg–S"}, {"frequency_cm-1": 351, "symmetry": "A1 (∥ c)", "relative_intensity": 26, "raman_active": true, "kinetic_energy": "Mg 71%, S 29%", "motion": "stretches Mg–S"}]}, "ground_state": {"method": "r²SCAN+rVV10", "program": "dft", "energy_above_hull_meV_per_atom": 97, "magnetic_order": "none"}, "notes_on_the_results": {"notes": ["The Born charges, as means over directions and each element's atoms, are 1.91 for Mg, −1.75 for Te and −2.07 for S.", "The remaining notes are on the crystal's structure and ground state.", "Another structure of this formula, one from Alexandria in space group I-42d, lies 42 meV per atom below the crystal."]}, "run_times": {"this_property": ["r²SCAN+rVV10 finite-difference Γ-point phonons with their ground state (4 atoms, 196 k-points): 13 s on 16 vCPUs (AMD EPYC).", "r²SCAN DFPT permittivity and Born charges with their ground state (4 atoms, 196 k-points, further k-points of its own for the field's response): 44 s on 4 vCPUs (AMD EPYC).", "Together these used 6.4 vCPU-minutes."]}}